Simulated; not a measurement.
{"formula": "La2MnPd3Sb4", "space_group": "P-4m2", "property": "plasma frequency and Fermi velocity", "method": {"name": "r²SCAN", "program": "The DFT code and BoltzTraP2 26.3.1", "known_error": "In our tests on 28 metals, its plasma frequencies missed the measured ones by 13% in the median and were mostly too high, most of all in the magnets Fe and FeSn, at 1.7 and 2.6 times the measured."}, "notes": ["BoltzTraP2 interpolated the bands from 315 irreducible k-points. The sums over the Fermi surface are at 300 K, without spin–orbit coupling. The plasma frequency is Drude's, unscreened. All electrons are taken to have one mean free path λ, which isn't calculated. Correlations that make electrons heavier are left out.", "These are the figures of the magnetic order that is given, and can change much with that order.", "The remaining notes are on the crystal's structure and ground state.", "r²SCAN can give a metal moments that are too large, or that the real one lacks, and can choose the wrong order."], "structure": {"cell": {"a": 4.538, "c": 11.269}, "sites": [["La", "2g", 0, 0.5, 0.2489], ["Mn", "1a", 0, 0, 0], ["Pd", "1b", 0.5, 0.5, 0], ["Pd", "2g", 0, 0.5, 0.6325], ["Sb", "1c", 0.5, 0.5, 0.5], ["Sb", "1d", 0, 0, 0.5], ["Sb", "2g", 0, 0.5, 0.8648]], "relaxed_in": "r²SCAN", "starting_structure": "a calculated one from the Alexandria database"}, "values": {"plasma_frequency_eV": 2.91, "rms_fermi_velocity_1e5_m_per_s": 5.03, "resistivity_times_mean_free_path_1e-16_ohm_m2": 34.5, "lowest_plasma_frequency_eV": 0.82, "highest_plasma_frequency_eV": 3.52, "resistivity_times_mean_free_path_along_best_axis_1e-16_ohm_m2": 23.9, "resistivity_times_mean_free_path_along_worst_axis_1e-16_ohm_m2": 307}, "ground_state": {"method": "r²SCAN", "program": "dft", "energy_above_hull_meV_per_atom": 48, "magnetic_order": "antiferromagnetic"}, "notes_on_the_results": {"notes": ["The plasma frequency is 3.52 eV in the ab plane and 0.82 along c, with a root mean square of 2.91. On their own k-mesh, these sums have 0.30 states per eV and atom at the Fermi level.", "The resistivity times λ is 23.9 × 10⁻¹⁶ Ω m² in the ab plane and 307 along c, with a harmonic mean of 34.5."]}, "run_times": {"this_property": ["r²SCAN single point with band energies, 7 runs (20 atoms, 192 k-points, spin-polarised): from 50 s (bands at 24 k-points) to 6.2 min (bands at 320 k-points) on 16 vCPUs (AMD EPYC), summing to 26 min.", "BoltzTraP2, band interpolation and Boltzmann transport, 4 runs (20 atoms, 18 bands): from 2 s (24 irreducible k-points) to 6 s (315 irreducible k-points) on 4 vCPUs (Intel Xeon), summing to 19 s.", "Together these used 7.0 vCPU-hours."]}}